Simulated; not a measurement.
{"formula": "ErAgTe2", "space_group": "P-42_1m", "property": "band gap", "method": {"name": "HSE06, without phonons or spin–orbit coupling, but for the values that name the coupling", "program": "our DFT code", "known_error": "In our tests on 80 compounds of Cu or Ag, HSE06 missed the measured gap by 0.35 eV on average, and was usually too narrow."}, "notes": ["HSE06's band edges were sought on its k-mesh, at points where the ground state's bands lie at or near their edges, and where its own levels pointed to a narrower gap. So a place that symmetry doesn't fix is usually taken from those bands, and is only rough.", "Real 4f levels can lie within the gap, and absorb light below it.", "Coordinates of k are in the reciprocal axes of the conventional cell.", "The remaining notes are on the crystal's structure and ground state.", "Only estimates put some other structures of this formula higher, so one may still be lower. They rest partly on a stored DFT result in VASP's r²SCAN+rVV10, shifted by a fit to the scale of our DFT code's r²SCAN+rVV10, and partly on a structure that a learned potential relaxed, and DFT didn't.", "Er is calculated as trivalent, with its 4f electrons held in the core, so their moment and levels are left out. Its PAW file is pslibrary's, regenerated with an added f projector that was set by agreement with VASP.", "The ground state's values with spin–orbit coupling are our DFT code's without it, plus the changes that VASP finds in r²SCAN, since our DFT code can't add it with our PAW files that hold 4f electrons in the core."], "structure": {"cell": {"a": 7.056, "c": 4.588}, "sites": [["Ag", "2a", 0, 0, 0], ["Er", "2c", 0, 0.5, 0.1968], ["Te", "4e", 0.2026, 0.7026, 0.7096]], "relaxed_in": "r²SCAN+rVV10", "starting_structure": "a calculated one from the Materials Project"}, "values": {"band_gap_eV": 1.41, "gap_type": "indirect", "valence_top_at": "Γ", "conduction_bottom_at": "near k = (0, 0, 0.06)", "least_direct_gap_eV": 1.45, "least_direct_gap_at": "near k = (0, 0, 0.03)", "band_gap_with_spin_orbit_eV": 1.34, "least_direct_gap_with_spin_orbit_eV": 1.38}, "ground_state": {"method": "r²SCAN+rVV10", "program": "our DFT code", "energy_above_hull_meV_per_atom": 0, "band_gap_eV": 1.05, "band_gap_with_spin_orbit_eV": 0.98, "magnetic_order_without_4f_moments": "none"}, "notes_on_the_results": {"notes": ["At their nearest, the two edges' k-points lie 0.08 Å⁻¹ apart.", "The gap with spin–orbit coupling is HSE06's, less the 0.07 eV that the coupling takes from the gap in VASP's r²SCAN on this structure. That is only an estimate. The least direct gap with it is estimated in the same way. The coupling can't be added in our DFT code, since our PAW files with 4f electrons in the core are only scalar-relativistic."]}, "run_times": {"this_property": ["Our DFT code, HSE06 single point with band energies (8 atoms, 64 k-points, bands at 3 k-points): 54 s on 16 vCPUs (AMD EPYC)."]}}